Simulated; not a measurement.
{"formula": "CaZnGa3", "space_group": "I4mm", "property": "optical response and colour of a metal", "method": {"name": "r²SCAN", "program": "dft", "known_error": "In our tests on 21 metals, its reflectance near 633 nm missed the measured one by 4 percentage points in the median, but by 19 to 28 in copper, TiN and AuAl₂, and in an earlier test by 38 in VN."}, "notes": ["The spectrum is that of independent particles, without local fields or spin–orbit coupling. The free electrons' damping isn't calculated, but taken as 0.1 eV. The transitions between bands are smeared by 0.1 eV, and their lifetimes, which would smooth peaks and dips, are left out.", "A reflectance is a flat surface's at normal incidence, and the colour is that of its mirror reflection in daylight. They and ε are means over polarisations. The film is free-standing and has that mean ε, and the sunlight is AM1.5G. The sphere is far smaller than the wavelength, and a value for a range is a mean over photon energy. The dip is the lowest clear local minimum from 390 to 750 nm, and its place is only rough.", "The lowest plasmon is taken as the first energy at which ε₁ rises through zero with an ε₂ under 2, or under 5 if that zero is sharp. The strongest peak of energy loss can lie far higher. Over 8 eV ε₁ often grazes zero, so the plasmon can be many eV wide, and another zero could have counted. Its energy hasn't been tested against measurement."], "values": {"unscreened_plasma_energy_of_free_electrons_eV": 5.52, "least_unscreened_plasma_energy_over_polarisations_eV": 2.86, "polarisation_of_plasmon_and_onset": "across c", "lowest_plasmon_eV": 13.24, "interband_onset_eV": null, "reflectance_percent": {"450 nm": 58, "550 nm": 60, "633 nm": 64, "650 nm": 64}, "permittivity_at_633_nm": {"ε1": -4.0, "ε2": 33}, "dip_in_reflectance": {"wavelength_nm": 460, "reflectance_percent": 58}, "interband_ε2": {"0.5 eV": 13, "0.75 eV": 16, "1 eV": 18, "1.25 eV": 16, "1.5 eV": 21, "2 eV": 31, "3 eV": 25, "5 eV": 5.6}, "plasmonic_quality_−ε1/ε2_at_633_nm": 0.12, "colour_CIELAB": {"L*": 82, "a*": 2, "b*": 2, "C*": 3}, "sunlight_absorbed_by_an_opaque_piece_percent": 38, "daylight_through_a_10_nm_film_percent": 16, "width_of_hyperbolic_range_eV": 0.23, "absorption_of_a_small_sphere_in_water_um2_per_um3": {"400 to 700 nm": 9.9, "700 to 1350 nm": 4.5}, "mean_interband_ε2_from_800_to_2500_nm": 17}, "structure": {"cell": {"a": 4.155, "c": 11.062}, "sites": [["Ca", "2a", 0, 0, 0], ["Zn", "2a", 0, 0, 0.3892], ["Ga", "2a", 0, 0, 0.61], ["Ga", "4b", 0, 0.5, 0.2528]], "relaxed_in": "r²SCAN", "starting_structure": "a calculated one from the Alexandria database"}, "ground_state": {"method": "r²SCAN", "program": "dft", "energy_above_hull_meV_per_atom": 14, "magnetic_order": "none"}, "notes_on_the_results": {"notes": ["The free electrons' plasma energy is 5.52 eV (6.5 across c and 2.9 along c). The plasmon is given for light polarised across c, where the crystal conducts best. That polarisation's ε₁ first rises through zero at 1.40 eV, but with an ε₂ of 14 that is too damped to count as a plasmon. The lowest zero that is sharp, or has little loss, is the plasmon at 13.24 eV.", "Up to 8 eV, the mean ε₂ of the transitions between bands has a local peak of 41 at 1.8 eV. For light polarised across c, the ε₂ of the transitions between bands is already over 1 at 0.3 eV, the lowest energy that is looked at, so no onset is given. A clear window, in which it stays under 1 just above the plasmon, is looked for only where the plasmon lies under 5 eV.", "At 633 nm, by axis, ε is −9.5 + 34i across c and 7.1 + 33i along c. Depending on the polarisation, it reflects 67% across c and 59% along c, a contrast of 8 points.", "Between 0.5 and 5 eV, a small sphere of it in water absorbs with its most prominent peak at 1.38 eV, where its cross-section for each volume is 7.7 μm² per μm³ and ε is −1.7 + 14i for the polarisation that absorbs most. By 5 eV that cross-section has risen further, to 74. The sphere's plasmon needs ε₁ near −3.5 and a small ε₂.", "From 0.74 eV to 0.97 eV the crystal is hyperbolic: ε₁ is negative for one polarisation and positive for another, and in both larger in size than ε₂. The loss matters least at 0.81 eV, where ε is −39 + 29i across c and 18 + 13i along c. Its lower end is set by the positive ε₁, and just beyond it ε is 14 + 14i along c. Its upper end is set by the negative ε₁, and just beyond it ε is −26 + 26i across c.", "The remaining notes are on the crystal's structure and ground state.", "The crystal lies 14 meV per atom above another structure of this formula, one from Alexandria in space group I-4m2."]}, "run_times": {"this_property": ["r²SCAN single point with independent-particle optics (5 atoms, 800 k-points, 400-point k-mesh for the optics, 65 bands, k·p interpolation between the k-points): 52 s on 4 vCPUs (AMD EPYC)."]}}